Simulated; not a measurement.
{"formula": "Ba2PdO3", "space_group": "Immm", "property": "surface energy and band edges", "of": {"face": "(1 0 1)", "termination": "Ba, with O at 0.74 Å beneath it as cut"}, "method": {"name": "r²SCAN on a slab, with HSE06 for the band edges that are marked so", "program": "dft", "known_error": "In our tests on ten faces, ionisation energies were on average 0.4 eV off in HSE06 and 0.8 in r²SCAN, and up to 1.1 and 1.7 too low (MgO), and seven faces' affinities 0.3 and 0.4 eV off on average, and up to 0.9 and 1.2; the surface energy is untested."}, "notes": ["The cut breaks 21.1 Ba–O (2.73 to 2.81 Å) bonds per nm², for the two new faces together.", "The slab is bare and stoichiometric. A learned potential (PET-OMat) chose its cut and starting positions, from which r²SCAN relaxed it, with its middle held. A reconstruction may have been missed."], "caution": "The crystal's structure or ground state is in some doubt; see the notes after the results.", "structure": {"cell": {"a": 3.847, "b": 4.102, "c": 13.313}, "sites": [["Ba", "4i", 0, 0, 0.3546], ["Pd", "2a", 0, 0, 0], ["O", "2d", 0.5, 0, 0.5], ["O", "4i", 0, 0, 0.1546]], "relaxed_in": "r²SCAN", "starting_structure": "a measured one from the Crystallography Open Database", "slab": {"atoms": 36, "thickness_A": 22.2, "surface_cell": {"a": 4.1, "b": 7.23, "gamma": 106.5}}}, "values": {"surface_energy_J_per_m2": 0.89, "ionisation_energy_eV": 2.04, "electron_affinity_eV": 1.75, "ionisation_energy_hse06_eV": 2.79, "electron_affinity_hse06_eV": 1.11, "gap_at_face_eV": 0.29, "tensile_surface_stress_averaged_over_directions_N_per_m": 1.1, "outer_atoms_move_out_from_slab_middle_A": {"Ba": -0.16}}, "ground_state": {"method": "r²SCAN", "program": "dft", "energy_above_hull_meV_per_atom": 0, "magnetic_order": "none"}, "notes_on_the_results": {"notes": ["The remaining notes are on the crystal's structure and ground state.", "In r²SCAN, a gap as narrow as this crystal's is often half the real one, or less."]}, "run_times": {"this_property": ["The learned potential PET-OMat, first guess at the structure, which DFT may not use (6 atoms): 8 s on 4 vCPUs (Intel Xeon).", "The learned potential PET-OMat, screening and relaxations of candidate slabs, 3 runs (at most 128 atoms): from 24 s (1 face) to 2.8 min (12 faces) on 16 vCPUs, summing to 3.7 min.", "r²SCAN relaxation in a fixed cell (12 atoms, 36 k-points, cell with vacuum, 4 steps): 19 s on 4 vCPUs (AMD EPYC).", "r²SCAN relaxation in a fixed cell, 9 runs (cell with vacuum): from 15 s (18 atoms, 36 k-points, 4 steps) to 1.9 min (84 atoms, 21 k-points, 5 steps) on 16 vCPUs (AMD EPYC), summing to 9.1 min.", "r²SCAN single point, 7 runs: from 9 s (12 atoms, 20 k-points, cell with vacuum) to 24 s (24 atoms, 16 k-points, cell with vacuum) on 4 vCPUs (AMD EPYC), summing to 1.9 min.", "r²SCAN single point, 12 runs: from 15 s (6 atoms, 2,400 k-points) to 3.0 min (84 atoms, 50 k-points, cell with vacuum) on 16 vCPUs (AMD EPYC), summing to 13 min.", "r²SCAN single point with band energies, 3 runs (cell with vacuum): from 18 s (18 atoms, 56 k-points, bands at 39 k-points) to 3.2 min (84 atoms, 50 k-points, bands at 18 k-points) on 16 vCPUs (AMD EPYC), summing to 4.3 min.", "r²SCAN single point with band energies, 2 runs (6 atoms, bands at 1 k-point): 7 s (147 k-points) and 7 s (243 k-points) on 4 vCPUs (AMD EPYC).", "HSE06 single point with band energies (6 atoms, 147 k-points, bands at 4 k-points): 14 s on 16 vCPUs (AMD EPYC).", "HSE06 single point, 3 runs (cell with vacuum): from 55 s (12 atoms, 20 k-points) to 40 min (30 atoms, 16 k-points) on 16 vCPUs (AMD EPYC), summing to 47 min.", "HSE06 single point (60 atoms, 8 k-points, cell with vacuum): 91 min on 32 vCPUs (AMD EPYC).", "Together these used 69 vCPU-hours.", "These runs were for 4 cuts of its faces together."]}}